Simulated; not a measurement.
{"series": "Capture at the (0/-1) level of defects on a site of Ga in β-Ga₂O₃", "what_changes": "the atom that is put in", "about": "These values are gathered from the members' own records, and the series may have further members that aren't given here. A pair of members is compared in the methods that have both. The methods disagree on it if two put it in opposite orders, each by more than any stated margin, and it's otherwise too close to tell if one is within that margin. Signs are counted likewise. A percentage is null where the mean size is within the margin. Agreement between methods doesn't show that they're right.", "quantities": [{"quantity": "the level above the valence band, in eV", "methods_and_checks": ["DFT, in supercells of 120 to 224 sites, with the screened hybrid HSE06, r²SCAN with 1/ε∞ of exact exchange (DD-r²SCAN), the middle-range hybrid HISS and plain r²SCAN. Each has its own band edges and its own curves, along the line between the two charges' minima. A small v is a vacancy. HSE06's levels passed their lab check, missing 55 measured ones, mostly in Si, Ge and GaN, by 0.13 eV on average (10% of the gap), while HISS's and r²SCAN's failed it. HSE06's differences within a host missed by 0.14 eV, nearly their own mean size, its only three in oxides were about 0.4 eV too shallow, and no gate oxide or silicon nitride was checked."], "members": [{"member": "Li_Ga", "note": "It lies on site 1 of Ga's 2 kinds (4 O at a mean 1.84 Å in the crystal). Its own record has further notes.", "HSE06": 1.35, "DD-r²SCAN": 2.15, "HISS": 1.97}, {"member": "Be_Ga", "note": "It lies on site 1 of Ga's 2 kinds (4 O at a mean 1.84 Å in the crystal). Its own record has further notes.", "HSE06": 1.2, "DD-r²SCAN": 2.04, "HISS": 1.88}, {"member": "Na_Ga", "note": "It lies on site 2 of Ga's 2 kinds (6 O at a mean 2.00 Å in the crystal). Its own record has further notes.", "DD-r²SCAN": 1.7, "HISS": 1.84}, {"member": "Mg_Ga", "note": "It lies on site 2 of Ga's 2 kinds (6 O at a mean 2.00 Å in the crystal). Its own record has further notes.", "DD-r²SCAN": 1.6, "HISS": 1.43}, {"member": "K_Ga", "note": "It lies on site 2 of Ga's 2 kinds (6 O at a mean 2.00 Å in the crystal). -1 is never the stable charge. Its own record has further notes.", "HSE06": 1.68, "DD-r²SCAN": 2.06, "HISS": 2.19, "r²SCAN": 0.55}, {"member": "Ca_Ga", "note": "It lies on site 2 of Ga's 2 kinds (6 O at a mean 2.00 Å in the crystal).", "HSE06": 0.77, "DD-r²SCAN": 1.56, "HISS": 1.39, "r²SCAN": 0.19}, {"member": "Mn_Ga", "note": "It lies on site 2 of Ga's 2 kinds (6 O at a mean 2.00 Å in the crystal).", "HSE06": 3.39, "DD-r²SCAN": 3.84, "HISS": 3.77, "r²SCAN": 2.87}, {"member": "Fe_Ga", "note": "It lies on site 2 of Ga's 2 kinds (6 O at a mean 2.00 Å in the crystal). Its own record has further notes. It's outside the gap in r²SCAN.", "HSE06": 3.76, "DD-r²SCAN": 4.56, "HISS": 4.07, "r²SCAN": 3.16}, {"member": "Ni_Ga", "note": "It lies on site 2 of Ga's 2 kinds (6 O at a mean 2.00 Å in the crystal). Its own record has further notes.", "HSE06": 1.77, "HISS": 2.04, "r²SCAN": 1.41}, {"member": "Cu_Ga", "note": "It lies on site 2 of Ga's 2 kinds (6 O at a mean 2.00 Å in the crystal).", "HSE06": 2.07, "DD-r²SCAN": 2.66, "HISS": 2.29, "r²SCAN": 1.8}, {"member": "Zn_Ga", "note": "It lies on site 1 of Ga's 2 kinds (4 O at a mean 1.84 Å in the crystal). Its own record has further notes.", "HSE06": 1.01, "DD-r²SCAN": 1.81, "HISS": 1.65}, {"member": "Sr_Ga", "note": "It lies on site 2 of Ga's 2 kinds (6 O at a mean 2.00 Å in the crystal). Its own record has further notes. The search for starts, in HSE06 or r²SCAN, met a state well under its own lowest Sr_Ga(0), at this charge or another, in which the host had rearranged further or another defect had formed. That state wasn't taken as a start.", "DD-r²SCAN": 1.63, "HISS": 1.45}, {"member": "Pd_Ga", "note": "It lies on site 2 of Ga's 2 kinds (6 O at a mean 2.00 Å in the crystal).", "HSE06": 3.15, "DD-r²SCAN": 3.51, "HISS": 3.52, "r²SCAN": 2.44}, {"member": "Ag_Ga", "note": "It lies on site 2 of Ga's 2 kinds (6 O at a mean 2.00 Å in the crystal).", "HSE06": 2.29, "DD-r²SCAN": 2.89, "HISS": 2.66}, {"member": "Cd_Ga", "note": "It lies on site 2 of Ga's 2 kinds (6 O at a mean 2.00 Å in the crystal).", "DD-r²SCAN": 1.61, "HISS": 1.43}, {"member": "Pt_Ga", "note": "It lies on site 2 of Ga's 2 kinds (6 O at a mean 2.00 Å in the crystal). Its own record has further notes. It's outside the gap in r²SCAN.", "HSE06": 4.09, "DD-r²SCAN": 4.81, "HISS": 4.73, "r²SCAN": 3.33}, {"member": "Au_Ga", "note": "It lies on site 2 of Ga's 2 kinds (6 O at a mean 2.00 Å in the crystal).", "HSE06": 3.22, "DD-r²SCAN": 3.75, "HISS": 3.79, "r²SCAN": 2.42}, {"member": "Hg_Ga", "note": "It lies on site 2 of Ga's 2 kinds (6 O at a mean 2.00 Å in the crystal).", "HSE06": 1.63, "DD-r²SCAN": 2.21, "HISS": 2.08}, {"member": "Pb_Ga", "note": "It lies on site 2 of Ga's 2 kinds (6 O at a mean 2.00 Å in the crystal). 0 is never the stable charge.", "HSE06": 3.33, "DD-r²SCAN": 4.02, "HISS": 3.94, "r²SCAN": 2.5}]}, {"quantity": "the mean of the two charges' relaxation energies, in eV", "methods_and_checks": ["DFT, in supercells of 120 to 224 sites, with the screened hybrid HSE06, r²SCAN with 1/ε∞ of exact exchange (DD-r²SCAN), the middle-range hybrid HISS and plain r²SCAN. Each has its own band edges and its own curves, along the line between the two charges' minima. A small v is a vacancy. These missed their lab check: 20 in HSE06, mostly in GaN, were too large by 0.17 eV on average (53% of their mean), as an offset and not a factor, though changes within a host were good to 28%."], "members": [{"member": "Li_Ga", "note": "It lies on site 1 of Ga's 2 kinds (4 O at a mean 1.84 Å in the crystal). Its own record has further notes. r²SCAN's rests on an extended curve.", "HSE06": 1.12, "HISS": 1.42}, {"member": "Be_Ga", "note": "It lies on site 1 of Ga's 2 kinds (4 O at a mean 1.84 Å in the crystal). Its own record has further notes. r²SCAN's rests on an extended curve.", "HSE06": 1.37, "DD-r²SCAN": 1.65, "HISS": 1.76}, {"member": "Na_Ga", "note": "It lies on site 2 of Ga's 2 kinds (6 O at a mean 2.00 Å in the crystal). Its own record has further notes. HSE06's, DD-r²SCAN's, HISS's and r²SCAN's rest on an extended curve.", "HSE06": 3.32, "DD-r²SCAN": 3.75, "HISS": 4.17}, {"member": "Mg_Ga", "note": "It lies on site 2 of Ga's 2 kinds (6 O at a mean 2.00 Å in the crystal). Its own record has further notes. HSE06's and r²SCAN's rest on an extended curve.", "HSE06": 1.21, "DD-r²SCAN": 1.34, "HISS": 1.45}, {"member": "K_Ga", "note": "It lies on site 2 of Ga's 2 kinds (6 O at a mean 2.00 Å in the crystal). -1 is never the stable charge. Its own record has further notes. HSE06's, DD-r²SCAN's, HISS's and r²SCAN's rest on an extended curve.", "HSE06": 3.41, "DD-r²SCAN": 3.87, "HISS": 4.26, "r²SCAN": 2.5}, {"member": "Ca_Ga", "note": "It lies on site 2 of Ga's 2 kinds (6 O at a mean 2.00 Å in the crystal). HSE06's and r²SCAN's rest on an extended curve.", "HSE06": 1.11, "DD-r²SCAN": 1.33, "HISS": 1.42, "r²SCAN": 0.37}, {"member": "Mn_Ga", "note": "It lies on site 2 of Ga's 2 kinds (6 O at a mean 2.00 Å in the crystal). r²SCAN's rests on an extended curve.", "HSE06": 1.42, "DD-r²SCAN": 1.49, "HISS": 1.58}, {"member": "Fe_Ga", "note": "It lies on site 2 of Ga's 2 kinds (6 O at a mean 2.00 Å in the crystal). Its own record has further notes. r²SCAN's rests on an extended curve.", "HSE06": 0.95, "r²SCAN": 0.69}, {"member": "Ni_Ga", "note": "It lies on site 2 of Ga's 2 kinds (6 O at a mean 2.00 Å in the crystal). Its own record has further notes.", "DD-r²SCAN": 1.18, "HISS": 1.3, "r²SCAN": 0.95}, {"member": "Cu_Ga", "note": "It lies on site 2 of Ga's 2 kinds (6 O at a mean 2.00 Å in the crystal).", "DD-r²SCAN": 1.07, "HISS": 1.09}, {"member": "Zn_Ga", "note": "It lies on site 1 of Ga's 2 kinds (4 O at a mean 1.84 Å in the crystal). Its own record has further notes. r²SCAN's rests on an extended curve.", "HSE06": 1.09, "DD-r²SCAN": 1.34, "HISS": 1.42}, {"member": "Sr_Ga", "note": "It lies on site 2 of Ga's 2 kinds (6 O at a mean 2.00 Å in the crystal). Its own record has further notes. r²SCAN's rests on an extended curve.", "DD-r²SCAN": 1.29}, {"member": "Pd_Ga", "note": "It lies on site 2 of Ga's 2 kinds (6 O at a mean 2.00 Å in the crystal).", "DD-r²SCAN": 1.35, "HISS": 1.42, "r²SCAN": 1.1}, {"member": "Ag_Ga", "note": "It lies on site 2 of Ga's 2 kinds (6 O at a mean 2.00 Å in the crystal).", "HISS": 1.11, "r²SCAN": 0.9}, {"member": "Cd_Ga", "note": "It lies on site 2 of Ga's 2 kinds (6 O at a mean 2.00 Å in the crystal). r²SCAN's rests on an extended curve.", "HSE06": 0.73}, {"member": "Pt_Ga", "note": "It lies on site 2 of Ga's 2 kinds (6 O at a mean 2.00 Å in the crystal). Its own record has further notes. r²SCAN's rests on an extended curve.", "HSE06": 1.46, "DD-r²SCAN": 1.57, "HISS": 1.62, "r²SCAN": 1.23}, {"member": "Au_Ga", "note": "It lies on site 2 of Ga's 2 kinds (6 O at a mean 2.00 Å in the crystal).", "DD-r²SCAN": 1.44, "HISS": 1.53, "r²SCAN": 1.19}, {"member": "Hg_Ga", "note": "It lies on site 2 of Ga's 2 kinds (6 O at a mean 2.00 Å in the crystal).", "HSE06": 0.98, "HISS": 1.14}, {"member": "Pb_Ga", "note": "It lies on site 2 of Ga's 2 kinds (6 O at a mean 2.00 Å in the crystal). 0 is never the stable charge.", "DD-r²SCAN": 1.14, "HISS": 1.23, "r²SCAN": 0.9}]}, {"quantity": "the classical barrier to capturing an electron, in eV, where the level is in the gap and the curves give one under 2.5", "methods_and_checks": ["DFT, in supercells of 120 to 224 sites, with the screened hybrid HSE06, r²SCAN with 1/ε∞ of exact exchange (DD-r²SCAN), the middle-range hybrid HISS and plain r²SCAN. Each has its own band edges and its own curves, along the line between the two charges' minima. A small v is a vacancy. These missed their lab check: half of 16 in HSE06 were 0.12 to 2.3 eV where the measured activation energy is under 0.09, so a high one doesn't show that the real capture is slow."], "members": [{"member": "Li_Ga", "note": "It lies on site 1 of Ga's 2 kinds (4 O at a mean 1.84 Å in the crystal). Its own record has further notes. HSE06's is 0.6 to 0.8, by where the extension begins. DD-r²SCAN's, HISS's and r²SCAN's rest on an extended curve."}, {"member": "Be_Ga", "note": "It lies on site 1 of Ga's 2 kinds (4 O at a mean 1.84 Å in the crystal). Its own record has further notes."}, {"member": "Na_Ga", "note": "It lies on site 2 of Ga's 2 kinds (6 O at a mean 2.00 Å in the crystal). Its own record has further notes. HSE06's and DD-r²SCAN's rest on an extended curve.", "DD-r²SCAN": 0.09}, {"member": "Mg_Ga", "note": "It lies on site 2 of Ga's 2 kinds (6 O at a mean 2.00 Å in the crystal). Its own record has further notes. r²SCAN's rests on an extended curve."}, {"member": "K_Ga", "note": "It lies on site 2 of Ga's 2 kinds (6 O at a mean 2.00 Å in the crystal). -1 is never the stable charge. Its own record has further notes. HSE06's is 0.1 to 0.3, by where the extension begins. DD-r²SCAN's rests on an extended curve."}, {"member": "Ca_Ga", "note": "It lies on site 2 of Ga's 2 kinds (6 O at a mean 2.00 Å in the crystal)."}, {"member": "Mn_Ga", "note": "It lies on site 2 of Ga's 2 kinds (6 O at a mean 2.00 Å in the crystal). r²SCAN's rests on an extended curve.", "HSE06": 0.07, "DD-r²SCAN": 0.0, "HISS": 0.0}, {"member": "Fe_Ga", "note": "It lies on site 2 of Ga's 2 kinds (6 O at a mean 2.00 Å in the crystal). Its own record has further notes.", "HSE06": 0.06, "DD-r²SCAN": 0.0, "HISS": 0.02}, {"member": "Ni_Ga", "note": "It lies on site 2 of Ga's 2 kinds (6 O at a mean 2.00 Å in the crystal). Its own record has further notes.", "r²SCAN": 0.09}, {"member": "Cu_Ga", "note": "It lies on site 2 of Ga's 2 kinds (6 O at a mean 2.00 Å in the crystal). HSE06's, DD-r²SCAN's, HISS's and r²SCAN's rest on an extended curve.", "r²SCAN": 0.03}, {"member": "Zn_Ga", "note": "It lies on site 1 of Ga's 2 kinds (4 O at a mean 1.84 Å in the crystal). Its own record has further notes."}, {"member": "Sr_Ga", "note": "It lies on site 2 of Ga's 2 kinds (6 O at a mean 2.00 Å in the crystal). Its own record has further notes."}, {"member": "Pd_Ga", "note": "It lies on site 2 of Ga's 2 kinds (6 O at a mean 2.00 Å in the crystal).", "HSE06": 0.01, "DD-r²SCAN": 0.07, "HISS": 0.03, "r²SCAN": 0.07}, {"member": "Ag_Ga", "note": "It lies on site 2 of Ga's 2 kinds (6 O at a mean 2.00 Å in the crystal). HSE06's, DD-r²SCAN's, HISS's and r²SCAN's rest on an extended curve.", "r²SCAN": 0.04}, {"member": "Cd_Ga", "note": "It lies on site 2 of Ga's 2 kinds (6 O at a mean 2.00 Å in the crystal)."}, {"member": "Pt_Ga", "note": "It lies on site 2 of Ga's 2 kinds (6 O at a mean 2.00 Å in the crystal). Its own record has further notes."}, {"member": "Au_Ga", "note": "It lies on site 2 of Ga's 2 kinds (6 O at a mean 2.00 Å in the crystal).", "HSE06": 0.03, "DD-r²SCAN": 0.02, "HISS": 0.0, "r²SCAN": 0.08}, {"member": "Hg_Ga", "note": "It lies on site 2 of Ga's 2 kinds (6 O at a mean 2.00 Å in the crystal)."}, {"member": "Pb_Ga", "note": "It lies on site 2 of Ga's 2 kinds (6 O at a mean 2.00 Å in the crystal). 0 is never the stable charge.", "HSE06": 0.01, "DD-r²SCAN": 0.04, "HISS": 0.01, "r²SCAN": 0.04}]}, {"quantity": "the classical barrier to capturing a hole, in eV, where the level is in the gap and the curves give one under 2.5", "methods_and_checks": ["DFT, in supercells of 120 to 224 sites, with the screened hybrid HSE06, r²SCAN with 1/ε∞ of exact exchange (DD-r²SCAN), the middle-range hybrid HISS and plain r²SCAN. Each has its own band edges and its own curves, along the line between the two charges' minima. A small v is a vacancy. These missed their lab check: half of 16 in HSE06 were 0.12 to 2.3 eV where the measured activation energy is under 0.09, so a high one doesn't show that the real capture is slow."], "members": [{"member": "Li_Ga", "note": "It lies on site 1 of Ga's 2 kinds (4 O at a mean 1.84 Å in the crystal). Its own record has further notes. HSE06's, DD-r²SCAN's, HISS's and r²SCAN's rest on an extended curve.", "HSE06": 0.01, "DD-r²SCAN": 0.18, "HISS": 0.08, "r²SCAN": 0.0}, {"member": "Be_Ga", "note": "It lies on site 1 of Ga's 2 kinds (4 O at a mean 1.84 Å in the crystal). Its own record has further notes. HSE06's, DD-r²SCAN's, HISS's and r²SCAN's rest on an extended curve.", "HSE06": 0.0, "DD-r²SCAN": 0.03, "HISS": 0.01, "r²SCAN": 0.04}, {"member": "Na_Ga", "note": "It lies on site 2 of Ga's 2 kinds (6 O at a mean 2.00 Å in the crystal). Its own record has further notes. r²SCAN's rests on an extended curve.", "r²SCAN": 0.06}, {"member": "Mg_Ga", "note": "It lies on site 2 of Ga's 2 kinds (6 O at a mean 2.00 Å in the crystal). Its own record has further notes. HSE06's, DD-r²SCAN's, HISS's and r²SCAN's rest on an extended curve.", "HSE06": 0.02, "DD-r²SCAN": 0.02, "HISS": 0.0, "r²SCAN": 0.02}, {"member": "K_Ga", "note": "It lies on site 2 of Ga's 2 kinds (6 O at a mean 2.00 Å in the crystal). -1 is never the stable charge. Its own record has further notes."}, {"member": "Ca_Ga", "note": "It lies on site 2 of Ga's 2 kinds (6 O at a mean 2.00 Å in the crystal). HSE06's, DD-r²SCAN's, HISS's and r²SCAN's rest on an extended curve.", "HSE06": 0.01, "DD-r²SCAN": 0.02, "HISS": 0.0, "r²SCAN": 0.02}, {"member": "Mn_Ga", "note": "It lies on site 2 of Ga's 2 kinds (6 O at a mean 2.00 Å in the crystal). HSE06's, DD-r²SCAN's, HISS's and r²SCAN's rest on an extended curve."}, {"member": "Fe_Ga", "note": "It lies on site 2 of Ga's 2 kinds (6 O at a mean 2.00 Å in the crystal). Its own record has further notes."}, {"member": "Ni_Ga", "note": "It lies on site 2 of Ga's 2 kinds (6 O at a mean 2.00 Å in the crystal). Its own record has further notes. HSE06's, DD-r²SCAN's, HISS's and r²SCAN's rest on an extended curve.", "r²SCAN": 0.08}, {"member": "Cu_Ga", "note": "It lies on site 2 of Ga's 2 kinds (6 O at a mean 2.00 Å in the crystal). r²SCAN's rests on an extended curve."}, {"member": "Zn_Ga", "note": "It lies on site 1 of Ga's 2 kinds (4 O at a mean 1.84 Å in the crystal). Its own record has further notes. HSE06's, DD-r²SCAN's, HISS's and r²SCAN's rest on an extended curve.", "HSE06": 0.0, "HISS": 0.02, "r²SCAN": 0.0}, {"member": "Sr_Ga", "note": "It lies on site 2 of Ga's 2 kinds (6 O at a mean 2.00 Å in the crystal). Its own record has further notes. HSE06's, DD-r²SCAN's, HISS's and r²SCAN's rest on an extended curve.", "HSE06": 0.0, "DD-r²SCAN": 0.06, "HISS": 0.01, "r²SCAN": 0.04}, {"member": "Pd_Ga", "note": "It lies on site 2 of Ga's 2 kinds (6 O at a mean 2.00 Å in the crystal). HSE06's, DD-r²SCAN's, HISS's and r²SCAN's rest on an extended curve."}, {"member": "Ag_Ga", "note": "It lies on site 2 of Ga's 2 kinds (6 O at a mean 2.00 Å in the crystal). r²SCAN's rests on an extended curve."}, {"member": "Cd_Ga", "note": "It lies on site 2 of Ga's 2 kinds (6 O at a mean 2.00 Å in the crystal). HSE06's, DD-r²SCAN's, HISS's and r²SCAN's rest on an extended curve.", "HSE06": 0.03, "HISS": 0.08, "r²SCAN": 0.0}, {"member": "Pt_Ga", "note": "It lies on site 2 of Ga's 2 kinds (6 O at a mean 2.00 Å in the crystal). Its own record has further notes."}, {"member": "Au_Ga", "note": "It lies on site 2 of Ga's 2 kinds (6 O at a mean 2.00 Å in the crystal). DD-r²SCAN's and HISS's rest on an extended curve."}, {"member": "Hg_Ga", "note": "It lies on site 2 of Ga's 2 kinds (6 O at a mean 2.00 Å in the crystal). HSE06's, DD-r²SCAN's, HISS's and r²SCAN's rest on an extended curve.", "r²SCAN": 0.03}, {"member": "Pb_Ga", "note": "It lies on site 2 of Ga's 2 kinds (6 O at a mean 2.00 Å in the crystal). 0 is never the stable charge."}]}]}